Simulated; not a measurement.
{"title": "Selective deposition: binding and first reactions of Mo(NMe₂)₄ [tetrakis(dimethylamido)molybdenum] on Cu₂O(100) with 5.6 bridging OH per nm² (a model of copper's native oxide)", "notation": "A star marks what is bound to the surface. NMe₂ is dimethylamido.", "series": [{"series": "Selective deposition: Mo(NMe₂)₄ [tetrakis(dimethylamido)molybdenum] on each surface", "what_changes": "the surface"}, {"series": "Selective deposition: each precursor on Cu₂O(100) with 5.6 bridging OH per nm² (a model of copper's native oxide)", "what_changes": "the precursor"}], "method": {"slab": "The slab was cut from the bulk crystal, with 4 planes of Cu, and an H on each outer O of both sides, so that every Cu is Cu(I) with two bonds. The whole slab was relaxed, and its lower half then held. Three anneals of 1.5 ps from 550 K in r²SCAN+rVV10 found no lower form. For this record DFT relaxed all but the 56 held atoms of the slab's 120 (Cu₆₄H₁₆O₄₀), in a periodic cell of 11.96 by 11.96 Å at 90° (1.43 nm²) that is 32.5 Å high.", "dft": "Plane-wave PAW DFT, with a cutoff of 540 eV (around which the plane waves fade out), the Γ point alone, Gaussian smearing of 0.01 eV and a dipole correction. Each gas is one molecule in a box, at the same cutoff. Structures were converged on r²SCAN+rVV10's own forces, to 0.03 eV/Å unless a doubt says otherwise, by our optimiser, in which a learned potential only chooses the next point. Each energy is then a single point with a search for lower electronic states, magnetic ones included. The values in HSE06-D3(BJ), optB88-vdW and rev-vdW-DF2 are such single points on r²SCAN+rVV10's structures, and not those methods' own minima or saddles. ωB97M-V was run only where r²SCAN+rVV10 gives the slab a gap of over 1.2 eV in all the states concerned.", "search_for_poses": "Poses of the whole molecule were proposed by the learned potential PET-MAD-S 1.6.0 and another learned potential, from 240 starts and by brief heating. DFT relaxed 7 of the lowest. The bound state is the lowest that stayed whole, of those and of the reactions' own starts, and a lower one may exist.", "search_for_reactions": "The sorts of reaction were chosen by rule, from the molecule's groups and the face's sites. Each was searched with the potential PET-MAD (PET-MAD-S 1.6, learned from r²SCAN without spin), with D3(BJ) added, from many docked starts at a few sites of each kind and from the lowest poses, by climbing from half-made bonds and by driving them. A second search with a learned potential proposed further paths. DFT followed the likeliest paths of the likeliest sorts, going by their tops and by how firmly their products are held. A product is its own path's, and a lower one may lie at another site. A saddle has a negative curvature in DFT, and was followed down on both sides. No barrier was searched for between the gas, the bound state and a path's own start. A lower path, or another reaction altogether, may exist.", "warnings": "The optimiser's points go through the program's interface for dynamics, which can warn of a trajectory's energy whenever the search jumps to an unrelated structure. A real change of electronic state at a given structure shows against its single point, and is then listed as a doubt.", "states": "All of these are r²SCAN+rVV10's, unless a key names another method. An atom's number is its place in the cell, and a bonded neighbour is any atom within about 1.3 times the sum of the covalent radii, which at a saddle can be a mere contact. Energies count from the surface before the step, with any arriving gas far away. An imaginary wavenumber is from DFT's curvature along a direction that the optimiser's model gave, so its size is a lower limit. A slab's gap and edges are those of the whole thin slab at its k-points, surface states and underside included, so they aren't the material's own. Where a molecule has no bound empty level, its LUMO is a state of its box. The dipole is the whole cell's, and is positive where its positive end is on top. Lists of vibrations hold the other atoms still, and so can give a smaller imaginary one. Positions are those of the molecule and the atoms that hold it, with the vacuum along +z."}, "known_errors": ["This method's transition states missed our check against measurements: r²SCAN+rVV10 put 18 of 19, mostly of small molecules on silicon and metals, lower against the gas than experiments do, and was off by 0.38 eV on average (76% of their mean size, or 3.7 decades in a rate at 250 °C), and rev-vdW-DF2 by 0.30 eV (59%). A second check judged r²SCAN+rVV10's mean errors by pass marks that we fixed beforehand. Its measurements are mostly of small molecules, and its desorptions mostly of weakly bound ones, near 200 K. The 55 free-energy barriers to desorption from metals were 22% off, mostly too high, which passes, but is no better than guessing one value for all (rev-vdW-DF2 was 30% off, mostly too low, and misses). Without Au and Ag r²SCAN+rVV10's error is 32%, which would miss. The 31 on bare oxides and graphite were 18% off, which passes (rev-vdW-DF2 was 29% off, and misses). The 20 prefactors of desorption were 1.5 decades off, mostly too high, which only just passes, but is no better than guessing one value for all. The 16 free-energy barriers to a first reaction on metals were 26% off, mostly too low, which misses (rev-vdW-DF2 was 26% off, mostly too low, and misses). The 14 free-energy barriers to a layer's decomposition on metals were 51% off, mostly too high, which misses, and is no better than guessing one value for all (rev-vdW-DF2 was 50% off, and misses). The worst was four times too high, in a perfect layer that left its fragments no free site, and 3 more layers gave no value. The 10 chances that a precursor reacts at a collision were 4.2 decades off, too high in 8, which misses, and is no better than guessing one value for all (rev-vdW-DF2 was 4.0 decades off, too high in 8, and misses). About half of those references are our estimates from the dose that saturates a face, whereas the calculation is for its best site. The 12 chances that H₂ or CH₄ reacts at a collision with a metal were 1.6 decades off, too high in 12, which passes (rev-vdW-DF2 was 1.0 decades off, too high in 10, and passes). The 43 full layers' densities were 27% off, which misses. On metals the outcome was right for 42 of 43 molecules that react on heating, and 18 of 27 that leave whole, which misses. Another 5 of its slowest cases hadn't ended. No rate was checked for a precursor of Mo, Ru or Hf, on a native oxide, or for any precursor on a layer.", "In r²SCAN+rVV10, 39 bound states moved by 0.02 eV on average (1% of the binding), and by 0.2 eV at most. The tops of 34 fastest reactions moved by 0.11 eV (11% of the barrier): four were lower by 0.1 to 0.5 eV, and three were higher, the worst by 0.8 and 1.2 eV. Once a slower reaction's top fell by 0.5 eV, which made it the fastest. Both searches share their potentials and their rules for sites, so they can miss the same path.", "Outside the rates, energies are electronic ones, extrapolated to no smearing, with no zero-point, thermal or entropy terms and no spin–orbit coupling. They hold for this slab and coverage, and the slab's size wasn't varied for this case.", "The face is one ideal slab, without steps, defects or impurities other than any that its description names, and it carries one such molecule in each cell.", "These are calculated steps on ideal slabs, and no forecast of whether or where a film grows, even where the methods agree. A rule that we built on such steps called 22 of 50 published cases of selective deposition rightly (44%), where always saying “no selectivity” gets 25."], "doubts": ["A real native oxide is disordered, can have Cu(II) at its top, and has the metal beneath it. This slab has none of those, and no Cu that lacks a bond."], "binding": {"value": {"quantity": "adsorption energy, which is negative where it binds. With its sign turned it's the barrier to desorption, if none lies in the way of adsorption", "eV": {"r²SCAN+rVV10": -1.12, "HSE06-D3(BJ)": -1.25, "optB88-vdW": -1.16, "rev-vdW-DF2": -0.88}, "agreement": "The slab's 4 methods with dispersion agree on the sign, and span 0.37 eV, or 33% of r²SCAN+rVV10's value."}, "relaxed_poses_above_the_lowest_in_r²SCAN+rVV10_eV": "0.00, 0.00, 0.06, 0.20, 0.31, 0.60, 0.61. These are the relaxations' own energies, before any search for a lower magnetic state.", "held_by": "1 hydrogen bond between its N and the face's H", "shortest_distances_Å": {"its N to the face's H": 1.75}, "states": {"the surface alone": {"bonded_neighbours_Å": {"Cu81": "O74 1.84, O97 1.85", "H113": "O97 0.97"}, "bader_charges_e": {"Cu81": 0.59, "H113": 0.57}, "gap_eV": {"r²SCAN+rVV10": 1.15, "HSE06-D3(BJ)": 2.39}, "band_edges_from_the_vacuum_eV": {"r²SCAN+rVV10": {"highest_filled": -4.16, "lowest_empty": -3.0}, "HSE06-D3(BJ)": {"highest_filled": -4.9, "lowest_empty": -2.51}}, "dipole_e_Å": 0.01}, "the free molecule": {"bonded_neighbours_Å": {"Mo121": "N123 1.94, N150 1.94, N141 1.94, N132 1.94", "N123": "C124 1.45, C122 1.45, Mo121 1.94", "H155": "C151 1.09"}, "bader_charges_e": {"Mo121": 1.87, "N123": -1.13, "H155": 0.0}, "homo_lumo_gap_eV": {"r²SCAN+rVV10": 1.8, "HSE06-D3(BJ)": 2.91}}, "the bound molecule": {"bonded_neighbours_Å": {"Cu81": "O97 1.83, O74 1.83", "H113": "O97 1.00", "Mo121": "N132 1.93, N150 1.94, N141 1.94, N123 1.98", "N123": "C122 1.46, C124 1.46, Mo121 1.98", "H155": "C151 1.10"}, "bader_charges_e": {"Cu81": 0.59, "H113": 0.6, "Mo121": 1.86, "N123": -1.15, "H155": -0.01, "sum over the atoms from the gas": 0.02}, "gap_eV": {"r²SCAN+rVV10": 0.28, "HSE06-D3(BJ)": 1.65}, "dipole_e_Å": 0.39}}, "vibrations": {"method": "r²SCAN+rVV10, harmonic, with imaginary wavenumbers written as negative", "moving_atoms": "C8H25MoN4", "zero_point_energy_less_the_reactants_eV": 0.01, "wavenumbers_per_cm": [3089, 3086, 3083, 3081, 3079, 3060, 3058, 3019, 2995, 2993, 2987, 2986, 2983, 2977, 2974, 2959, 2953, 2947, 2943, 2942, 2939, 2924, 2913, 2906, 2902, 1504, 1501, 1495, 1488, 1484, 1483, 1483, 1479, 1478, 1474, 1472, 1470, 1467, 1462, 1457, 1448, 1444, 1441, 1435, 1434, 1418, 1415, 1412, 1407, 1261, 1256, 1252, 1245, 1177, 1164, 1160, 1149, 1146, 1143, 1130, 1126, 1111, 1095, 1086, 1083, 1079, 1047, 1043, 1042, 1037, 956, 947, 937, 923, 878, 581, 569, 561, 540, 392, 364, 350, 346, 342, 292, 291, 278, 272, 261, 255, 244, 237, 223, 218, 212, 209, 201, 172, 165, 124, 108, 105, 97, 92, 88, 83, 81, 72, 58, 48, 42, 32, 22, 19]}, "positions_Å": "O74 3.01 9.03 12.92; Cu81 2.91 7.44 13.82; O97 2.66 5.98 14.89; H113 3.13 5.93 15.77; Mo121 2.65 6.61 18.54; C122 5.20 5.93 17.15; N123 3.80 5.55 17.34; C124 3.64 4.10 17.30; H125 5.56 5.59 16.16; H126 5.86 5.47 17.90; H127 5.31 7.01 17.19; H128 2.58 3.85 17.46; H129 4.24 3.60 18.07; H130 3.96 3.69 16.33; C131 4.36 6.79 20.98; N132 3.22 6.17 20.33; C133 2.75 5.01 21.06; H134 4.72 7.64 20.39; H135 5.18 6.08 21.12; H136 4.08 7.16 21.98; H137 2.39 5.29 22.06; H138 1.92 4.53 20.52; H139 3.54 4.26 21.20; C140 0.09 5.98 17.08; N141 0.76 6.17 18.36; C142 -0.20 6.39 19.43; H143 -0.56 6.84 16.84; H144 0.82 5.88 16.27; H145 -0.53 5.07 17.09; H146 -0.85 7.25 19.22; H147 0.32 6.58 20.37; H148 -0.84 5.51 19.56; C149 2.64 9.50 19.32; N150 2.90 8.51 18.29; C151 3.08 9.15 16.99; H152 2.48 9.01 20.28; H153 1.75 10.11 19.09; H154 3.49 10.19 19.42; H155 3.16 8.39 16.20; H156 4.01 9.73 16.95; H157 2.25 9.84 16.75"}, "reactions": [{"sort": "exchange of its NMe₂ with the face's O–H", "equation": "O–H* + Mo(NMe₂)₄ → O–Mo(NMe₂)₃* + HNMe₂", "reacting_bonds": {"where_the_path's_search_began": "at an OH bonded to two Cu, with that group's own hydrogen", "bonds_to_form": ["H118–N123", "Mo121–O102"], "bonds_to_break": ["O102–H118"], "bonds_free_to_break_or_stay": ["Mo121–N123"]}, "outcome": "One saddle was found on the path.", "values": [{"quantity": "barrier, from the bound molecule to the highest saddle", "eV": {"r²SCAN+rVV10": 0.33, "HSE06-D3(BJ)": 0.53, "optB88-vdW": 0.37, "rev-vdW-DF2": 0.38}, "agreement": "The slab's 4 methods with dispersion span 0.20 eV, or 61% of r²SCAN+rVV10's value."}, {"quantity": "energy of the highest saddle, from the reactants apart", "eV": {"r²SCAN+rVV10": -0.79, "HSE06-D3(BJ)": -0.72, "optB88-vdW": -0.79, "rev-vdW-DF2": -0.5}, "agreement": "The slab's 4 methods with dispersion agree on the sign, and span 0.29 eV, or 37% of r²SCAN+rVV10's value."}, {"quantity": "reaction energy with all the products on the surface, from the reactants apart", "eV": {"r²SCAN+rVV10": -1.79, "HSE06-D3(BJ)": -1.81, "optB88-vdW": -1.75, "rev-vdW-DF2": -1.4}, "agreement": "The slab's 4 methods with dispersion agree on the sign, and span 0.41 eV, or 23% of r²SCAN+rVV10's value."}, {"quantity": "reaction energy with the by-product in the gas, from the reactants apart", "eV": {"r²SCAN+rVV10": -1.28, "HSE06-D3(BJ)": -1.46, "optB88-vdW": -1.26, "rev-vdW-DF2": -1.03}, "agreement": "The slab's 4 methods with dispersion agree on the sign, and span 0.43 eV, or 34% of r²SCAN+rVV10's value."}, {"quantity": "desorption energy of the by-product, which includes the surface's relaxation afterwards, with no barrier searched for", "eV": {"r²SCAN+rVV10": 0.52, "HSE06-D3(BJ)": 0.36, "optB88-vdW": 0.5, "rev-vdW-DF2": 0.36}, "agreement": "The slab's 4 methods with dispersion agree on the sign, and span 0.16 eV, or 31% of r²SCAN+rVV10's value."}], "states": [{"state": "the path's start", "is": "a minimum", "energy_eV": -1.12, "lengths_Å": {"H118–N123": 1.75, "Mo121–O102": 3.7, "O102–H118": 1.0, "Mo121–N123": 1.97}, "bonded_neighbours_Å": {"O102": "H118 1.00, Cu86 1.83, Cu94 1.83", "H118": "O102 1.00", "Mo121": "N132 1.93, N141 1.94, N150 1.94, N123 1.97", "N123": "C124 1.46, C122 1.46, Mo121 1.97"}, "bader_charges_e": {"O102": -1.21, "H118": 0.6, "Mo121": 1.86, "N123": -1.15, "sum over the atoms from the gas": 0.03}, "gap_eV": {"r²SCAN+rVV10": 0.28, "HSE06-D3(BJ)": 1.65}, "dipole_e_Å": 0.39}, {"state": "the saddle", "is": "a saddle", "energy_eV": -0.79, "lengths_Å": {"H118–N123": 1.11, "Mo121–O102": 2.96, "O102–H118": 1.46, "Mo121–N123": 2.1}, "angles_deg": {"O102–H118–N123": 157, "Mo121–N123–H118": 92, "H118–O102–Mo121": 54, "N123–Mo121–O102": 57}, "imaginary_wavenumber_per_cm": 29, "bonded_neighbours_Å": {"O102": "Cu94 1.80, Cu86 1.81", "H118": "N123 1.11", "Mo121": "N132 1.91, N141 1.93, N150 1.94, N123 2.10", "N123": "H118 1.11, C124 1.47, C122 1.47, Mo121 2.10"}, "bader_charges_e": {"O102": -1.17, "H118": 0.53, "Mo121": 1.86, "N123": -1.19}, "gap_eV": {"r²SCAN+rVV10": 0.9, "HSE06-D3(BJ)": 2.27}, "dipole_e_Å": 0.79}, {"state": "the path's end", "is": "a minimum", "energy_eV": -1.79, "lengths_Å": {"H118–N123": 1.02, "Mo121–O102": 1.94, "O102–H118": 2.44, "Mo121–N123": 2.51}, "bonded_neighbours_Å": {"O102": "Cu94 1.83, Cu86 1.83, Mo121 1.94", "H118": "N123 1.02", "Mo121": "N150 1.93, N132 1.96, N141 2.03, N123 2.51, O102 1.94", "N123": "H118 1.02, C124 1.47, C122 1.47, Mo121 2.51"}, "bader_charges_e": {"O102": -1.17, "H118": 0.37, "Mo121": 1.96, "N123": -1.04}, "gap_eV": {"r²SCAN+rVV10": 0.19, "HSE06-D3(BJ)": 1.48}, "dipole_e_Å": 0.35}, {"state": "the surface after the step", "is": "a minimum", "lengths_Å": {"Mo121–O102": 1.91}, "bonded_neighbours_Å": {"O102": "Cu86 1.81, Cu94 1.82, Mo121 1.91", "Mo121": "O102 1.91, N150 1.92, N132 1.92, N141 1.98"}, "bader_charges_e": {"O102": -1.17, "Mo121": 1.91}, "gap_eV": {"r²SCAN+rVV10": 0.3, "HSE06-D3(BJ)": 1.58}, "band_edges_from_the_vacuum_eV": {"r²SCAN+rVV10": {"highest_filled": -2.94, "lowest_empty": -2.64}, "HSE06-D3(BJ)": {"highest_filled": -3.77, "lowest_empty": -2.19}}, "dipole_e_Å": 0.3}, {"state": "the leaving gas", "is": "a molecule of C₂H₇N", "lengths_Å": {"H118–N123": 1.01}, "bonded_neighbours_Å": {"H118": "N123 1.01", "N123": "H118 1.01, C124 1.45, C122 1.45"}, "bader_charges_e": {"H118": 0.34, "N123": -1.03}, "homo_lumo_gap_eV": {"r²SCAN+rVV10": 5.15, "HSE06-D3(BJ)": 5.61}}], "vibrations_at_its_top": {"method": "r²SCAN+rVV10, harmonic, with imaginary wavenumbers written as negative", "moving_atoms": "C8H26MoN4O2", "zero_point_energy_less_the_reactants_eV": 0.05, "wavenumbers_per_cm": [3692, 3107, 3096, 3095, 3093, 3090, 3084, 3073, 3057, 3054, 3026, 3005, 3001, 2996, 2993, 2991, 2988, 2985, 2976, 2959, 2952, 2951, 2946, 2922, 2915, 2079, 1536, 1504, 1502, 1496, 1494, 1489, 1485, 1482, 1481, 1479, 1477, 1475, 1473, 1470, 1465, 1459, 1448, 1445, 1438, 1434, 1429, 1418, 1413, 1411, 1405, 1260, 1257, 1254, 1254, 1177, 1174, 1161, 1154, 1150, 1137, 1133, 1127, 1104, 1095, 1081, 1075, 1072, 1046, 1044, 1040, 1030, 958, 943, 941, 901, 795, 636, 584, 577, 570, 559, 521, 488, 473, 430, 410, 379, 366, 361, 348, 315, 302, 299, 279, 268, 252, 245, 237, 236, 232, 227, 221, 212, 208, 196, 177, 167, 131, 130, 124, 116, 108, 96, 94, 89, 81, 68, 56, 37, 30, 24, -35]}, "positions_Å": {"the saddle": "Cu86 -0.11 10.29 13.96; Cu94 -0.04 7.59 13.90; O102 -0.12 8.91 15.13; H118 0.91 9.37 16.06; Mo121 -0.11 8.50 18.05; C122 1.25 11.06 17.30; N123 1.36 9.62 17.04; C124 2.73 9.12 17.13; H125 1.85 11.62 16.58; H126 1.59 11.29 18.31; H127 0.20 11.36 17.19; H128 2.75 8.06 16.87; H129 3.12 9.25 18.15; H130 3.39 9.65 16.44; C131 0.06 10.08 20.57; N132 0.50 8.91 19.82; C133 1.57 8.21 20.51; H134 -0.70 10.62 20.00; H135 0.90 10.76 20.76; H136 -0.36 9.79 21.54; H137 1.23 7.85 21.49; H138 1.90 7.36 19.93; H139 2.43 8.87 20.69; C140 0.27 5.78 16.78; N141 0.07 6.58 17.97; C142 -0.28 5.73 19.10; H143 -0.58 5.11 16.58; H144 0.43 6.44 15.91; H145 1.16 5.16 16.87; H146 -1.19 5.14 18.89; H147 -0.47 6.33 20.00; H148 0.53 5.02 19.32; C149 -2.83 8.81 19.16; N150 -1.99 8.97 17.99; C151 -2.80 9.05 16.78; H152 -2.23 8.69 20.06; H153 -3.50 7.94 19.06; H154 -3.47 9.70 19.29; H155 -2.15 9.11 15.91; H156 -3.44 9.94 16.81; H157 -3.44 8.16 16.68", "the surface after the step": "Cu86 -0.02 10.44 13.83; Cu94 -0.07 7.53 13.82; O102 -0.12 8.99 14.91; Mo121 -0.45 8.46 16.71; C131 1.05 9.50 19.21; N132 1.00 8.90 17.89; C133 2.31 8.50 17.40; H134 0.05 9.70 19.57; H135 1.61 10.45 19.18; H136 1.56 8.84 19.92; H137 2.84 7.85 18.11; H138 2.23 7.96 16.45; H139 2.95 9.38 17.22; C140 -0.03 5.57 17.00; N141 -1.01 6.63 17.22; C142 -1.80 6.33 18.40; H143 -0.52 4.62 16.77; H144 0.63 5.81 16.16; H145 0.60 5.41 17.89; H146 -2.34 5.38 18.26; H147 -2.53 7.12 18.59; H148 -1.17 6.22 19.29; C149 -1.89 10.79 17.94; N150 -1.96 9.47 17.32; C151 -3.36 9.11 17.10; H152 -0.86 11.15 17.93; H153 -2.24 10.76 18.98; H154 -2.52 11.51 17.41; H155 -3.43 8.12 16.64; H156 -3.84 9.86 16.45; H157 -3.92 9.09 18.05"}}, {"sort": "scission of its Mo–NMe₂ bond", "equation": "Mo(NMe₂)₄ → Mo(NMe₂)₃* + NMe₂*, with further changes of bonds", "reacting_bonds": {"where_the_path's_search_began": "with the molecule's Mo brought to an OH bonded to two Cu, and its N to a Cu atom bonded to two O, across the bond between those", "bonds_to_form": ["Mo121–O97", "N123–Cu89"], "bonds_to_break": ["Mo121–N123"], "bonds_free_to_break_or_stay": ["O97–Cu89"]}, "outcome": "Two saddles were found on the path. Another proposed path has a saddle 0.11 eV lower in r²SCAN+rVV10, but was passed over, as its product was poorer or its other stages higher or not found.", "doubts": ["Some of these results are doubtful; see the notes after them."], "values": [{"quantity": "barrier, from the bound molecule to the highest saddle", "eV": {"r²SCAN+rVV10": 0.7, "HSE06-D3(BJ)": 0.85, "optB88-vdW": 0.8, "rev-vdW-DF2": 0.82}, "agreement": "The slab's 4 methods with dispersion span 0.15 eV, or 21% of r²SCAN+rVV10's value."}, {"quantity": "energy of the highest saddle, from the reactants apart", "eV": {"r²SCAN+rVV10": -0.41, "HSE06-D3(BJ)": -0.4, "optB88-vdW": -0.36, "rev-vdW-DF2": -0.05}, "agreement": "The slab's 4 methods with dispersion agree on the sign, and span 0.36 eV, or 88% of r²SCAN+rVV10's value."}, {"quantity": "reaction energy with all the products on the surface, from the reactants apart", "eV": {"r²SCAN+rVV10": -1.61, "HSE06-D3(BJ)": -1.63, "optB88-vdW": -1.62, "rev-vdW-DF2": -1.28}, "agreement": "The slab's 4 methods with dispersion agree on the sign, and span 0.35 eV, or 22% of r²SCAN+rVV10's value."}], "notes": ["Where two minima follow each other on the path, the saddle between them wasn't located. They can differ in conformation or in bonding.", "HSE06-D3(BJ)'s values are less sure, since the program warned of the path's start (unconfirmed state)."], "states": [{"state": "saddle 1", "is": "a saddle", "energy_eV": -0.41, "lengths_Å": {"Mo121–O97": 3.25, "N123–Cu89": 2.23, "Mo121–N123": 2.04, "O97–Cu89": 1.94}, "angles_deg": {"N123–Mo121–O97": 69, "Cu89–O97–Mo121": 80, "Mo121–N123–Cu89": 109, "O97–Cu89–N123": 99}, "imaginary_wavenumber_per_cm": 87, "bonded_neighbours_Å": {"Cu89": "O76 1.92, O97 1.94, N123 2.23, Cu88 2.78", "O97": "H113 0.98, Cu81 1.81, Cu89 1.94", "Mo121": "N132 1.91, N150 1.94, N141 1.95, N123 2.04", "N123": "C122 1.46, C124 1.47, Mo121 2.04, Cu89 2.23"}, "bader_charges_e": {"Cu89": 0.67, "O97": -1.23, "Mo121": 1.84, "N123": -1.16, "sum over the atoms from the gas": 0.07}, "gap_eV": {"r²SCAN+rVV10": 0.79, "HSE06-D3(BJ)": 2.12}, "dipole_e_Å": 0.66}, {"state": "the path's end", "is": "a minimum", "energy_eV": -1.61, "lengths_Å": {"Mo121–O97": 1.86, "N123–Cu89": 1.9, "Mo121–N123": 3.85, "O97–Cu89": 3.37}, "bonded_neighbours_Å": {"Cu89": "O76 1.83, N123 1.90, Cu83 2.66, Cu84 2.69", "O97": "Cu81 1.80, Mo121 1.86", "Mo121": "O97 1.86, N132 1.93, N150 1.93, N141 2.01", "N123": "H113 1.03, C122 1.47, C124 1.48, Cu89 1.90"}, "bader_charges_e": {"Cu89": 0.56, "O97": -1.14, "Mo121": 1.9, "N123": -1.08, "sum over the atoms from the gas": 0.18}, "gap_eV": {"r²SCAN+rVV10": 0.3, "HSE06-D3(BJ)": 1.56}, "dipole_e_Å": 0.37, "other_bonds_since_the_reactants": "H113–N123 formed, and O97–H113 parted"}], "notes_on_the_results": {"doubts": ["By the path's end, H113–N123 formed, and O97–H113 parted too. The energies include that.", "The program warned of the electronic state or energy of saddle 1 (unconfirmed nonmagnetic state).", "The program warned of the electronic state or energy of intermediate 1 (unconfirmed nonmagnetic state).", "The single point of intermediate 2 has a force of 0.26 eV/Å, where the run that made its structure had 0.03."]}}], "rates": {"about": "Rates are by transition-state theory, from each named method's energies on r²SCAN+rVV10's structures, with a value for each temperature. The spread is the range of the methods' logarithms. rev-vdW-DF2 and optB88-vdW are close kin, so their agreement shows little. Gases are ideal, with their translation, rigid rotation, symmetry number and spin. Calculated vibrations are r²SCAN+rVV10's harmonic ones, of the whole molecule and of the surface's light atoms that it engages. A small imaginary one counts as real, and any under 50 cm⁻¹ is raised to that. Estimated vibrations come from a rule of ours, which turns a gas's rigid motions into soft vibrations and is fitted to calculated ones, so their prefactors are only typical ones. On 919 calculated states, most of them outside that fit, it misses the free energy's thermal part by 12% on average (about 13-fold in a rate at 280 °C), and by far more with bulky ligands, so it's shifted to match a like calculated state where there is one. Every site is taken to cover 0.2 nm², to match the calculated one, to ignore its neighbours and to trap each molecule that strikes it while it's empty. Desorption follows from that by detailed balance. “At once” marks a constant over kT/h, about 10¹³ s⁻¹, where this theory fails and no spread is given. A reaction's rate is how fast an unreacted site is converted for good, if that were its only reaction. A product can fall back until its by-product leaves, or until a further step uses it up, which is assumed to take a second. Only the time that a site spends unreacted is counted, so a rate can exceed that step's. The rate includes the wait for a molecule, so it can't exceed the collisions, and methods that all reach that limit may still differ on the barrier. Tunnelling, other conformers and a weakly bound molecule's free gliding are left out, so the spread isn't the whole error. These are single steps on an ideal face, and not rates of growth.", "celsius": [150, 250, 350, 450], "gas_pressure_Pa": 10, "log10_collisions_with_a_site_per_second": [4.2, 4.1, 4.1, 4.1], "the_whole_molecule": {"vibrations": "calculated", "entropy_of_adsorption_J_per_mol_K_at_250_C_and_1_bar": -195, "desorption": {"log10_prefactor_per_second_at_250_C": 18.1, "arrhenius_activation_energy_eV_at_250_C": {"r²SCAN+rVV10": 1.04, "rev-vdW-DF2": 0.79, "optB88-vdW": 1.08, "HSE06-D3(BJ)": 1.17}, "log10_rate_constant_per_second": {"r²SCAN+rVV10": [5.8, 8.1, 9.7, 10.9], "rev-vdW-DF2": [8.6, 10.5, 11.7, 12.5], "optB88-vdW": [5.2, 7.7, 9.4, 10.6], "HSE06-D3(BJ)": [4.1, 6.8, 8.6, 9.9], "spread": [4.5, 3.7, 3.1, 2.6]}}, "log10_share_of_sites_taken_if_it_did_not_react": {"r²SCAN+rVV10": [-1.6, -4.0, -5.6, -6.8], "rev-vdW-DF2": [-4.5, -6.3, -7.6, -8.5], "optB88-vdW": [-1.1, -3.6, -5.3, -6.5], "HSE06-D3(BJ)": [-0.3, -2.7, -4.5, -5.8], "spread": [4.2, 3.6, 3.1, 2.7]}}, "reactions": [{"equation": "O–H* + Mo(NMe₂)₄ → O–Mo(NMe₂)₃* + HNMe₂", "vibrations": "calculated", "over_its_transition_state_from_the_bound_molecule": {"log10_prefactor_per_second_at_250_C": 10.7, "arrhenius_activation_energy_eV_at_250_C": {"r²SCAN+rVV10": 0.34, "rev-vdW-DF2": 0.38, "optB88-vdW": 0.38, "HSE06-D3(BJ)": 0.54}, "log10_rate_constant_per_second": {"r²SCAN+rVV10": [6.7, 7.5, 8.0, 8.4], "rev-vdW-DF2": [6.2, 7.0, 7.6, 8.1], "optB88-vdW": [6.2, 7.1, 7.6, 8.1], "HSE06-D3(BJ)": [4.3, 5.6, 6.4, 7.0], "spread": [2.4, 1.9, 1.6, 1.4]}}, "log10_reverse_rate_constant_per_second": {"r²SCAN+rVV10": [1.5, 3.7, 5.2, 6.2], "rev-vdW-DF2": [2.8, 4.7, 6.1, 7.0], "optB88-vdW": [2.0, 4.1, 5.5, 6.5], "HSE06-D3(BJ)": [0.5, 2.9, 4.5, 5.7], "spread": [2.3, 1.8, 1.6, 1.3]}, "desorption_of_its_by_product": "at once", "log10_chance_that_a_colliding_molecule_reacts_before_it_leaves": {"r²SCAN+rVV10": [0.0, -0.8, -1.7, -2.5], "rev-vdW-DF2": [-2.5, -3.4, -4.1, -4.5], "optB88-vdW": [0.0, -0.8, -1.7, -2.5], "HSE06-D3(BJ)": [-0.2, -1.3, -2.3, -2.9], "spread": [2.5, 2.6, 2.4, 2.0]}, "log10_rate_per_site_per_second_if_it_were_the_only_reaction": {"r²SCAN+rVV10": [4.1, 3.4, 2.4, 1.6], "rev-vdW-DF2": [1.7, 0.7, 0.0, -0.4], "optB88-vdW": [4.1, 3.4, 2.4, 1.6], "HSE06-D3(BJ)": [3.8, 2.8, 1.9, 1.1], "spread": [2.4, 2.7, 2.4, 2.0]}}, {"equation": "Mo(NMe₂)₄ → Mo(NMe₂)₃* + NMe₂*, with further changes of bonds", "note": "By r²SCAN+rVV10 at 250 °C its product mostly falls back, so its rate rests on the assumed further step, and would be higher if that is quicker.", "vibrations": "calculated and estimated", "over_its_transition_state_from_the_bound_molecule": {"log10_prefactor_per_second_at_250_C": 10.7, "log10_rate_constant_per_second": {"r²SCAN+rVV10": [2.2, 3.9, 5.0, 5.8], "rev-vdW-DF2": [0.8, 2.7, 4.0, 4.9], "optB88-vdW": [1.0, 2.9, 4.2, 5.1], "HSE06-D3(BJ)": [0.5, 2.4, 3.8, 4.7], "spread": [1.7, 1.5, 1.2, 1.1]}}, "log10_rate_per_site_per_second_if_it_were_the_only_reaction": {"r²SCAN+rVV10": [0.6, -1.3, -3.7, -5.5], "rev-vdW-DF2": [-3.6, -4.5, -6.4, -7.8], "optB88-vdW": [-0.1, -1.3, -3.6, -5.4], "HSE06-D3(BJ)": [0.2, -1.1, -3.5, -5.3], "spread": [4.2, 3.4, 2.9, 2.5]}}]}, "run_times": ["placing of the adsorbate's starts, by geometry alone: 10 s on 4 vCPUs (Intel Xeon).", "relaxations with a learned potential, and not DFT, 2 runs (157 atoms): 2 to 53 s each on one shared H100.", "anneals by molecular dynamics, and relaxations with a learned potential, and not DFT, 3 runs (147 to 157 atoms): 30 to 71 s each on one shared H100.", "search for poses with the learned potential PET-MAD-S 1.6.0 and D3 (157 atoms): 1,767 s on 16 vCPUs (AMD EPYC).", "r²SCAN+rVV10 relaxation, with the learned potential PET-MAD choosing the steps, 14 runs (120 to 157 atoms): 53 to 639 s each on 16 vCPUs (AMD EPYC, Intel Xeon).", "r²SCAN+rVV10 single point, with a search for lower electronic states, 17 runs (120 to 157 atoms): 114 to 4,794 s each on 16 vCPUs (AMD EPYC, Intel Xeon).", "r²SCAN+rVV10 relaxation of a molecule in the DFT code, with the learned potential PET-MAD choosing the steps (37 atoms): 172 s on 16 vCPUs (AMD EPYC).", "r²SCAN+rVV10 single point of a molecule in the DFT code, with a search for lower electronic states (37 atoms): 112 s on 16 vCPUs (AMD EPYC).", "search for the step's paths with the learned potential PET-MAD and D3(BJ), 2 runs (157 atoms): 4,574 to 11,559 s each on 32 vCPUs (AMD EPYC).", "first guesses at the step's saddles with the learned potential PET-MAD and D3(BJ), 2 runs (157 atoms): 627 to 648 s each on 16 vCPUs (AMD EPYC).", "searches for saddles and their ends with a learned potential, and not DFT, 6 runs (157 atoms): 35 to 244 s each on one shared H100.", "turning groups about their bonds, with no energies, 2 runs: 4 to 5 s each on 4 vCPUs (AMD EPYC, Intel Xeon).", "checks of the proposed structures with the learned potential PET-MAD and D3(BJ), 2 runs (157 atoms): 313 to 561 s each on 8 vCPUs (Intel Xeon).", "r²SCAN+rVV10 search for saddles and their ends in the DFT code, with the learned potential PET-MAD choosing the steps, 2 runs (157 atoms): 4,479 to 4,981 s each on 32 vCPUs (AMD EPYC).", "r²SCAN+rVV10 relaxation of a molecule in the DFT code, with the learned potential PET-MAD choosing the steps (10 atoms): 48 s on 8 vCPUs (Intel Xeon).", "r²SCAN+rVV10 single point of a molecule in the DFT code, with a search for lower electronic states (10 atoms): 46 s on 8 vCPUs (Intel Xeon).", "rev-vdW-DF2 single point of a molecule in the DFT code, with a search for lower electronic states (37 atoms): 73 s on 16 vCPUs (AMD EPYC).", "optB88-vdW single point of a molecule in the DFT code, with a search for lower electronic states (37 atoms): 75 s on 16 vCPUs (AMD EPYC).", "HSE06-D3(BJ) single point of a molecule in the DFT code, with a search for lower electronic states (37 atoms): 13 s on one H200.", "rev-vdW-DF2 single point of a molecule in the DFT code, with a search for lower electronic states (10 atoms): 64 s on 8 vCPUs (Intel Xeon).", "optB88-vdW single point of a molecule in the DFT code, with a search for lower electronic states (10 atoms): 67 s on 8 vCPUs (Intel Xeon).", "HSE06-D3(BJ) single point of a molecule in the DFT code, with a search for lower electronic states (10 atoms): 63 s on 8 vCPUs (Intel Xeon).", "rev-vdW-DF2 single point, with a search for lower electronic states, 2 runs (120 to 157 atoms): 57 to 337 s each on 16 vCPUs (AMD EPYC).", "optB88-vdW single point, with a search for lower electronic states, 2 runs (120 to 157 atoms): 74 to 327 s each on 16 vCPUs (AMD EPYC).", "HSE06-D3(BJ) single point, with a search for lower electronic states (120 atoms): 23 s on one H200.", "rev-vdW-DF2 single points on 4 structures in the DFT code, with a search for lower electronic states, 2 runs (157 atoms): 2,610 to 2,650 s each on 16 vCPUs (AMD EPYC, Intel Xeon).", "optB88-vdW single points on 4 structures in the DFT code, with a search for lower electronic states, 2 runs (157 atoms): 2,280 to 2,700 s each on 16 vCPUs (AMD EPYC, Intel Xeon).", "HSE06-D3(BJ) single points on 4 structures in the DFT code, with a search for lower electronic states, 2 runs (157 atoms): 16,014 to 23,603 s each on 16 vCPUs (AMD EPYC, Intel Xeon).", "r²SCAN+rVV10 force constants by finite differences in the DFT code, 24 runs (37 to 157 atoms): 151 to 4,158 s each on 16 vCPUs (AMD EPYC, Intel Xeon).", "HSE06-D3(BJ) single point, with a search for lower electronic states (157 atoms): 4,099 s on 16 vCPUs (Intel Xeon).", "r²SCAN+rVV10 force constants by finite differences in the DFT code (10 atoms): 378 s on 8 vCPUs (Intel Xeon)."]}